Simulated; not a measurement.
{"formula": "La3YO6", "space_group": "R-3", "property": "point defect", "of": {"defect": "Zr on Y's site", "site": ["Y", "3a", 0, 0, 0]}, "method": {"name": "r²SCAN supercell at one k-point, searched from several starting structures in PBEsol, corrected for its size, and set against HSE06's band edges", "program": "VASP 6.6.1, with our DFT code for the band edges and the permittivity, and pydefect 0.10.1 for the correction", "known_error": "Twenty donors' levels were 0.15 eV from measured ones on average, but the seven deeper than 0.1 eV were 0.4 off and the worst 1.4; formation energies were 0.5 eV off for Schottky and Frenkel pairs, nearly all in halides, and a like calculation of neutral oxygen vacancies was 0.8 eV off."}, "notes": ["The remaining notes are on the crystal's structure and ground state.", "The gap in r²SCAN is typically 20 to 30% too narrow, by our tests."], "caution": "Some of these results are doubtful; see the notes after them.", "structure": {"cell": {"a": 10.145, "c": 11.787}, "sites": [["La", "18f", 0.0384, 0.2661, 0.2089], ["Y", "3a", 0, 0, 0], ["Y", "3b", 0, 0, 0.5], ["O", "18f", 0.0274, 0.1845, 0.8776], ["O", "18f", 0.0303, 0.2121, 0.4056]], "relaxed_in": "r²SCAN", "starting_structure": "a calculated one from the Alexandria database"}, "values": {"host_band_gap_eV": 5.38, "stable_charges": [1, 0], "further_charges_may_be_stable": true, "transition_levels": [{"charges": "+1/0", "above_valence_band_eV": 4.91, "below_conduction_band_eV": 0.48, "kind": "electron localised at the defect"}], "formation_energy_with_fermi_level_at_valence_band_top_eV": {"+1": -4.35, "0": 0.56}, "formation_energy_with_fermi_level_in_mid_gap_eV": -1.66, "growth_for_these_energies": {"favours_the_defect": "most", "chemical_potentials_from_elements_at_0_K_eV": {"Zr": -0.09, "Y": -0.98}, "in_equilibrium_with": ["solid La₂O₃ from the Materials Project", "solid Y₂O₃ from the Materials Project", "solid Zr₃O from the Materials Project", "solid La₂Zr₂O₇ from the Materials Project"]}, "unpaired_electrons": {"+1": 0, "0": 1}, "capture_of_a_carrier": {"charge_before": 0, "captures": "hole", "zero_phonon_line_eV": 4.91, "relaxation_energy_eV": 0.91, "mean_phonon_energy_meV": 64, "huang_rhys_factor": 14.1, "classical_barrier_to_nonradiative_capture_eV": 4.42, "emission_peak_if_radiative_eV": 4.0, "emission_width_at_300_K_eV": 0.62}}, "ground_state": {"method": "r²SCAN", "program": "our DFT code", "energy_above_hull_meV_per_atom": 4, "magnetic_order": "none"}, "notes_on_the_results": {"notes": ["Charges from +1 to −1 were calculated, in a supercell of 60 atoms whose images lie 10.1 Å apart. There, at one mean-value k-point, away from Γ, VASP relaxed ten defect structures with PBEsol, and then, with r²SCAN, the best at each charge that the defect held. A relaxation stops, often at its first step in the second functional, once it is predicted to gain under 4 meV more in the first or 8 meV in the second, and that gain is counted. One that runs out of steps may have up to 50 meV left. The size correction (after Kumagai and Oba) uses a static permittivity of 14.9 to 16.6 by axis. Of two sites it is on the one that is lowest at a charge of +1, by 0.35 eV in PBEsol. Its other charges were started only there, and on another site its levels may differ.", "Aligned by the mean electrostatic potential, HSE06's valence-band top lies 0.69 eV below r²SCAN's, and its conduction-band bottom 0.36 eV above r²SCAN's, whose gap is 4.34 eV with the supercell's settings. Unless it is said below, a deep level stays put while those edges move, so its depth changes by that edge's shift.", "At the level (+1/0) the electron is localised on a single Zr (one with 6 O neighbours). Its energy is taken from the orbital that it fills, in the distorted cell with that orbital empty, since r²SCAN would spread it out, and moves with the conduction-band bottom from r²SCAN to HSE06. It isn't known whether the defect can turn negative, since no starting structure put a second electron into the first one's distortion.", "At a charge of +1, it has 6 O at 2.13 Å, where Y had 6 O at 2.27 Å. At a charge of 0 the defect has the localised electron. 63% of its orbital is on one Zr, with 6% on one La nearby. The Zr's 6 bonds to O, of 2.13 Å, lengthen by between 0.03 and 0.09 Å.", "These energies put the crystal 4 meV per atom above its competing phases of other formulas, which is within the functional's error, so it is taken as level with them, which narrows the chemical potentials' range or fixes them.", "At a charge of 0 the defect can capture a hole from the valence-band top, which frees 4.91 eV. The atoms then move, by 1.8 amu^½ Å in mass-weighted distance, and give 0.91 eV to phonons, so the emission peaks at 4.00 eV. Of that relaxation, 0.36 eV is the correction for the cell's size, mostly for the ions' polarisation beyond it. The motion and its forces are only those within the cell. By the forces that set off that motion, the phonons' mean energy is 64 meV, and so the Huang–Rhys factor is 14. That makes the band 0.57 eV wide at half its height in the cold, and 0.62 eV at 300 K. The two states' parabolas cross 4.4 eV up, which is the classical barrier to capture without light. Any error in HSE06's gap passes into these energies. Stiff modes rule the phonons' mean energy, so the Huang–Rhys factor is a lower bound. This isn't the light of a transition within Zr's own d or f shells, which wasn't calculated. The hole is taken from its band's edge, though by this method it first traps itself in this crystal, by 0.47 eV, which would lower the zero-phonon line by as much. In our tests in GaN, this method's emission peaks were 0.15 to 0.9 eV too low.", "Where Zr has a partly filled d or f shell, its levels are less sure, since r²SCAN misplaces such a shell. Much of the conduction-band bottom lies on La, whose 4f levels r²SCAN misplaces, so the defect's levels are less sure than usual. At a charge of −1 the extra electrons spread widely from each of the search's usual starting structures that settled in PBEsol, whose conduction band lies too low. So three distorted starting structures were relaxed again at a k-point where that band lies 0.40 eV higher. None gave a settled structure with those electrons localised in the gap. A DX centre isn't ruled out.", "O₂ is taken as no richer than at 1000 K and 1 bar, and all else is at 0 K. With the Fermi level less than 4.35 eV above the valence-band top its energy is below zero, so it would form until it had pushed the Fermi level back.", "Only the nearest neighbours are listed, so longer bonds may be left out. HSE06 often makes so wide a gap too narrow, by a few tenths of an eV or, in the widest, by over 2 eV, so levels may lie further from one edge or both than is given, and one just inside the true gap may be missed. The edges' error also passes into the formation energies of charged states, and of those with a shallow or localised carrier.", "The remaining notes are on the crystal's structure and ground state.", "Learned potentials relaxed some other structures of this formula and put them higher, and DFT didn't calculate them, so one may still be lower."]}, "run_times": {"this_property": ["Our DFT code, r²SCAN single point (20 atoms, 32 k-points): 11 s on 4 vCPUs (Intel Xeon 6975P-C).", "Our DFT code, HSE06 single point with band energies (20 atoms, 3×3×3 k-mesh, bands at 1 k-point): 72 s on 16 vCPUs (AMD EPYC).", "Our DFT code, r²SCAN single point with band energies (20 atoms, 54 k-points, bands at 4 k-points): 6 s on 16 vCPUs (AMD EPYC).", "Our DFT code, r²SCAN DFPT Γ-point phonons, permittivity and Born charges with their ground state (20 atoms, 32 k-points, further k-points of its own for the field's response): 32 s on 16 vCPUs (AMD EPYC).", "pydefect, finite-size charge corrections, 13 runs: 2 to 3 s each on 4 vCPUs (AMD EPYC), summing to 30 s.", "Its runs, timed or not, include those on the perfect crystal, and any on an element, but not those behind its hull of competing phases."]}}